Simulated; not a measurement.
{"formula": "Y3IrSn", "space_group": "Cmcm", "property": "relaxed structure and formation energy", "method": {"name": "r²SCAN", "program": "our DFT code", "known_error": "On alloys and other crystals with few anions or none in our tests, it missed measured formation enthalpies by 0.05 eV per atom and volumes by 1.5% on average. Its competing phases and elements may have used any of our builds. Put on one zero, their energies agreed within 0.13 meV per atom in nine of ten, but about one magnetic run in fifty ended in another state."}, "notes": ["A learned potential took the relaxation's first steps, and DFT finished it. No distortion of lower symmetry was looked for, except any that an order of spins or orbitals brings, so the crystal may be unstable against one.", "The values with spin–orbit coupling rest on a further run, with no atom moved. All the others leave it out. In our tests on six compounds, our DFT code and VASP differed by 0.01 eV per atom on average in the coupling's effect on the formation energy.", "The hull is built from a list of measured and predicted phases of these elements, in the same method. Most of those were relaxed by a learned potential and then loosely by DFT, which in a few left the potential's cell as it was.", "In our tests the cohesive energies of 22 transition metals missed by 0.4 eV per atom on average, and a compound carries its elements' errors in proportion.", "The states at the Fermi level are averaged over about 0.1 eV.", "A label such as Y1 counts that element's sites, in the structure's order.", "The formation energy is relative to hcp Y (ferromagnetic in r²SCAN, unlike the real metal; the moments lower that metal by about 40 meV per Y atom), fcc Ir and grey Sn.", "Our list of phases has no other structure of this formula, so none was compared.", "r²SCAN puts grey tin, the reference for Sn, about 0.1 eV per atom too far below white tin, the metal (against the real difference in Mehl et al., arXiv:2010.07168). So a metal's formation energy can be about 0.1 eV too high for each Sn atom, as our fit to measured intermetallics also finds, with a wide scatter. That changes its energy above the hull only where elemental Sn is a competing phase."], "values": {"formation_energy_eV_per_atom": -0.762, "energy_above_hull_meV_per_atom": 101, "cohesive_energy_eV_per_atom": 5.31, "band_gap_eV": 0.0, "states_at_fermi_level_per_eV_per_atom": 0.81, "unenhanced_sommerfeld_coefficient_mJ_per_K2_per_mol_of_atoms": 1.91, "density_g_per_cm3": 7.08, "volume_Å3_per_atom": 27.1, "magnetic_order": "none", "formation_energy_with_spin_orbit_eV_per_atom": -0.752, "band_gap_with_spin_orbit_eV": 0.0, "states_at_fermi_level_with_spin_orbit_per_eV_per_atom": 0.75, "dimensions_of_bonding": 3, "is_polar": false, "nearest_neighbours_Å": {"Y–Ir": 2.73, "Y–Sn": 3.17}, "neighbours": {"Y1": "2 Ir at 2.73 Å (140° apart) and 3 Sn (2 at 3.17 and 1 at 3.68 Å)", "Y2": "2 Ir at 2.83 Å (103° apart), 3 Sn (2 at 3.20 and 1 at 3.45 Å) and 3 Y (1 at 3.51 and 2 at 3.58 Å)", "Ir": "6 Y (2 at 2.73 and 4 at 2.83 Å) [octahedron, angles 77 to 103°]", "Sn": "9 Y at 3.17 to 3.68 Å"}, "shortest_distances_of_other_pairs_Å": {"Ir–Sn": 3.77}, "lowest_mixture_of_other_formulas": [{"formula": "Y5Sn3", "space_group": "P6_3/mcm", "share_of_atoms": 0.533, "formation_energy_eV_per_atom": -0.866, "structure_is_from": "the Materials Project"}, {"formula": "Y4Ir3", "space_group": "R-3m", "share_of_atoms": 0.467, "formation_energy_eV_per_atom": -0.859, "structure_is_from": "Alexandria"}], "energy_above_that_mixture_meV_per_atom": 101}, "structure": {"cell": {"a": 4.436, "b": 11.89, "c": 10.276}, "sites": [["Y", "4c", 0, 0.078, 0.25], ["Y", "8f", 0, 0.3593, 0.0512], ["Ir", "4a", 0, 0, 0], ["Sn", "4c", 0, 0.7683, 0.25]], "relaxed_in": "r²SCAN", "before_relaxation": {"source": "a calculated one from the Alexandria database", "space_group": "Cmcm", "cell": {"a": 4.508, "b": 11.65, "c": 10.34}, "sites": [["Y", "4c", 0, 0.0803, 0.25], ["Y", "8f", 0, 0.3578, 0.0505], ["Ir", "4a", 0, 0, 0], ["Sn", "4c", 0, 0.7732, 0.25]]}}, "notes_on_the_results": {"notes": ["No lower state came from starting with parallel or opposed spins."]}, "run_times": {"relaxation_and_ground_state": ["The learned potential PET-MAD, first guess at the structure, which DFT may not use (10 atoms): 14 s on 4 vCPUs (AMD EPYC).", "Our DFT code, r²SCAN single point, 12 runs (10 atoms): from 12 s (48 k-points, spin-polarised) to 28 s (144 k-points, spin-polarised, light settings) on 4 vCPUs, summing to 4.0 min.", "Our DFT code, r²SCAN single point, 5 runs (spin-polarised, light settings): from 11 s to 30 s (both of those: 20 atoms, 72 k-points) on 16 vCPUs, summing to 88 s.", "Our DFT code, r²SCAN relaxation (10 atoms, 180 k-points, 7 steps): 12 s on 16 vCPUs (AMD EPYC).", "Our DFT code, r²SCAN single point with band energies (10 atoms, 160 k-points, bands at 160 k-points): 28 s on 16 vCPUs (Intel Xeon).", "Our DFT code, r²SCAN single point with density of states (10 atoms, 96 k-points, 768-point k-mesh for the density of states): 13 s on 16 vCPUs (Intel Xeon).", "Our DFT code, r²SCAN+SOC single point with density of states (10 atoms, 96 k-points, 768-point k-mesh for the density of states): 58 s on 16 vCPUs (Intel Xeon).", "Together these used 70 vCPU-minutes."]}}